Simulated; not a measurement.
{"formula": "Rb5PdO2I", "space_group": "P4/mmm", "property": "spin–orbit splittings at the band edges", "method": {"name": "r²SCAN with spin–orbit coupling", "program": "dft", "known_error": "In our tests on 11 semiconductors with no atom heavier than tellurium, r²SCAN's split-off energies were typically 5% under the measured ones (in Carrier and Wei, arXiv:cond-mat/0403409), while its gaps are usually too narrow, and its spin splittings have had only one test against measurement (Sakano et al., arXiv:1205.3005)."}, "notes": ["The bands, and so the gap, were made self-consistent with spin–orbit coupling, with no atom moved.", "The crystal has an inversion, which with time reversal keeps every level twofold, so no band's spins are split."], "caution": "The crystal's structure or ground state is in some doubt; see the notes after the results.", "values": {"r²SCAN_gap_without_the_coupling_eV": 0.54, "r²SCAN_gap_with_the_coupling_eV": 0.49, "valence_top_at": "Z", "conduction_bottom_at": "X", "valence_spin_splitting_meV": 0, "valence_spin_splitting_coefficient_α_eV_Å": 0, "conduction_spin_splitting_meV": 0, "conduction_spin_splitting_coefficient_α_eV_Å": 0}, "structure": {"cell": {"a": 5.538, "c": 9.464}, "sites": [["Rb", "1a", 0, 0, 0], ["Rb", "4i", 0, 0.5, 0.2927], ["Pd", "1b", 0, 0, 0.5], ["O", "2g", 0, 0, 0.2815], ["I", "1c", 0.5, 0.5, 0]], "relaxed_in": "r²SCAN+rVV10", "starting_structure": "a calculated one from the Alexandria database"}, "ground_state": {"method": "r²SCAN+rVV10", "program": "dft", "energy_above_hull_meV_per_atom": 42, "magnetic_order": "none"}, "notes_on_the_results": {"notes": ["Without the coupling, neither edge is a threefold level that lies clear of the other bands, so no split-off energy is given.", "The remaining notes are on the crystal's structure and ground state.", "In r²SCAN+rVV10, a gap as narrow as this crystal's is often half the real one, or less."]}, "run_times": {"this_property": ["r²SCAN single point, 2 runs (9 atoms): 6 s (36 k-points) and 13 s (128 k-points) on 4 vCPUs (Intel Xeon).", "r²SCAN single point with band energies, 3 runs (9 atoms, 72 k-points): from 7 s (bands at 9 k-points) to 24 s (bands at 63 k-points) on 4 vCPUs (Intel Xeon), summing to 40 s.", "r²SCAN+SOC single point with band energies (9 atoms, 75 k-points, with a search for the band edges over many further k-points): 10 s on 16 vCPUs (Intel Xeon).", "Together these used 6.6 vCPU-minutes."]}}